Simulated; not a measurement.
{"property": "adsorption energy", "adsorbate": "Si2H6", "adsorbate_name": "disilane", "adsorbate_formula": "H6Si2", "surface": "bare NiSi(010), in the setting Pnma, whose b is the shortest axis", "series": ["Adsorption of Si2H6 on bare silicides and aluminides, changing the compound"], "definition": "The energy of the slab with one adsorbate, less those of the relaxed clean slab and the free adsorbate, so that a negative one means binding. It has no zero-point, thermal or spin–orbit term.", "method": "Plane-wave PAW DFT, with a dipole correction and Gaussian smearing of 0.2 eV, extrapolated to none. r²SCAN+rVV10 relaxed the slabs at a cutoff of 570 eV with a shifted 2×2 mesh, and their energies are single points with a shifted 3×3 mesh. rev-vdW-DF2, vdW-DF2 and RPBE each relaxed the lowest structure and its references again, with no search of its own (so a looser form may be lower in it) and with the slab scaled to its own lattice, at 510 eV (570 for vdW-DF2). The free adsorbate is in a box, at Γ with 0.01 eV of smearing. The DFT code's cutoffs are the middle of a smooth edge, and its single points have its search for lower electronic states. The slab's runs have no spin.", "slab": "The slab was cut from the bulk crystal, with 5 atomic layers. The lowest 2 are held at the bulk's places. Its cell has 40 Ni and 40 Si, and one adsorbate on one side, which is 0.89 per nm².", "search": "The learned potential PET-MAD with D3 and another learned potential proposed poses from 240 starts and 48 further moves. DFT took a few steps in 12 trials, and went on to relax 6. The search was for the whole molecule, and didn't look for its reactions, whose products may lie much lower. Starts were put in contact, so a barrier may lie between the gas and a structure here.", "known_errors": "This sort of face wasn't checked against measurements. On others r²SCAN+rVV10 mostly bound small adsorbates too strongly, with mean errors of 23% for atoms, radicals and CO on bare metals, 31% for other molecules there and 41% on bare conducting compounds. Against the RPA on its own structures, on Cu, Ru, Mo and TiN, r²SCAN+rVV10 bound molecules more strongly by 0.42 eV on average (44%, in 38 cases), and atoms and radicals by 0.45 eV (12%, in 17). rev-vdW-DF2 did so by 21% and 13%. In 70 random cases, two searches that were at least as thorough as this one differed by over 0.05 eV in five (by up to 1.2 eV, or about 50%), and in a sixth only one of them found a minimum with the molecule whole. So a lower structure is missed in a few per cent or more. In 25 cases, 1.3 to 2 times the area moved the energy by 0.02 eV on average (1%), and 0.19 at most. On ten metallic faces two more held layers moved CO's and O's energies by 0.06 eV on average (2%), and by 0.13 at most.", "notes": ["This five-layer slab takes a (1×2) distortion of up to 0.5 Å, which is calculated and not a measured one, and an adsorbate can change it.", "The energies here count from a higher, metastable form."], "adsorption_energy_eV": {"r²SCAN+rVV10": -1.9, "rev-vdW-DF2": -1.57, "vdW-DF2": -0.24, "RPBE": -0.7}, "agreement": "The 4 functionals agree on the sign. They span 1.66 eV, or 87% of r²SCAN+rVV10's value.", "lower_product_from_another_start": {"about": "So in r²SCAN+rVV10 the whole adsorbate is at best metastable. The barrier to this wasn't calculated and may be high, and other products may lie lower.", "binding": "It is split into H4Si2 (bonded to the surface's Ni) and 2 × H (bonded to the surface's Si). Within the adsorbate 2 Si–H bonds opened.", "energy_from_the_same_zero_eV": {"r²SCAN+rVV10": -2.77, "rev-vdW-DF2": -2.38, "vdW-DF2": -0.96, "RPBE": -1.4}}, "in_r²SCAN+rVV10": {"geometry": {"about": "A bond here is a distance within 0.4 Å of the sum of two covalent radii, or 0.3 Å with H.", "binding": "2 of its Si are each bonded to 2 Ni of the surface; 2 of its H are each bonded to 1 Ni of the surface.", "bonds_to_the_surface": {"adsorbate Si (which had bonds to 3 H and 1 Si) to surface Ni": {"ang": [2.28, 2.3, 2.33, 2.34], "bond_index_ICOBI": [0.28, 0.36, 0.35, 0.25]}, "adsorbate H (which had bonds to 1 Si) to surface Ni": {"ang": [1.6, 1.61], "bond_index_ICOBI": [0.16, 0.2]}}, "height_of_its_lowest_Si_over_the_outermost_Ni_and_Si_ang": 2.08, "its_most_changed_bonds_free_and_adsorbed_ang": {"Si–Si": [[2.335, 2.705]], "Si–H": [[1.485, 1.659], [1.485, 1.633], [1.485, 1.494], [1.485, 1.49]]}, "largest_move_in_the_slab_but_for_H_ang": {"Ni": 0.38}, "shortest_distance_to_its_periodic_images_ang": 4.61}, "parts_of_the_energy_eV": {"straining_the_slab": 0.8, "straining_the_adsorbate": 2.48, "between_its_periodic_images_without_the_slab": 0.0, "joining_the_two_in_those_shapes": -5.18}, "rVV10's_term_within_the_whole_eV": -0.39, "bader_charges_e": {"warning": "Some basins in these runs were ill defined or lay off the nuclei, so these charges are less sure than usual.", "net_on_the_adsorbate's_atoms": 0.16, "at_its_closest_bonds_before_and_after": {"adsorbate Si (which had bonds to 3 H and 1 Si)": [2.05, 1.98], "adsorbate H (which had bonds to 1 Si)": [-0.68, -0.57], "surface Ni": [-0.53, -0.43]}}, "dipole_of_the_free_adsorbate_debye": 0.0, "work_function_clean_and_covered_eV": [4.81, 4.64], "d_band_centre_of_the_clean_site_from_the_fermi_level_eV": {"Ni": -1.97}, "other_relaxed_structures": [{"binding": "2 of its Si are each bonded to 2 Ni of the surface; 2 of its H are each bonded to 1 Ni of the surface.", "closest_bonds": ["adsorbate Si (which had bonds to 3 H and 1 Si) to surface Ni, 2.26 Å", "adsorbate Si (which had bonds to 3 H and 1 Si) to surface Ni, 2.27 Å"], "energy_from_the_same_zero_eV": -1.67}], "structure": {"about": "In Å, from the slab's nearest atom, with z along the outward normal.", "cell_ang": [[10.179, 0.0, 0.0], [0.0, 11.095, 0.0], [0.0, 0.0, 28.0]], "adsorbate": ["Si -1.36 0.13 1.90", "H 0.22 0.37 1.54", "H -1.73 1.52 2.30", "H -1.13 -0.68 3.12", "Si -3.91 -0.75 1.97", "H -5.37 -0.02 1.67", "H -3.59 0.17 3.10", "H -4.24 -2.05 2.62"], "nearest_atoms_of_the_slab": ["Ni 0.00 0.00 0.00", "Ni -5.05 -0.12 0.10", "Ni -2.51 -0.73 0.11", "Si 1.70 1.47 -0.33", "Si -5.93 -2.30 -0.25", "Ni -7.59 -0.65 -0.35", "Si -3.52 1.47 -0.38", "Si -3.20 -3.33 -0.13", "Si -0.69 -2.26 -0.21", "Si -6.43 0.89 -1.58", "Si -1.46 0.87 -1.58", "Si 0.92 -0.91 -1.85", "Si -0.84 4.17 -0.13", "Si -4.12 -0.88 -1.81", "Ni 0.09 2.57 -1.59"]}}, "as_the_other_functionals_relaxed_it": {"rev-vdW-DF2": {"lattice_longer_by_percent": 0.9, "bond_from_its_Si_to_Ni_ang": 2.3, "clean_slab's_largest_move_from_r²SCAN+rVV10's_scaled_one_ang": 0.5}, "vdW-DF2": {"lattice_longer_by_percent": 4.0, "bond_from_its_Si_to_Ni_ang": 2.33, "clean_slab's_largest_move_from_r²SCAN+rVV10's_scaled_one_ang": 0.5}, "RPBE": {"lattice_longer_by_percent": 1.8, "bond_from_its_Si_to_Ni_ang": 2.33}}, "orbital_levels_from_the_vacuum_eV": {"about": "An empty level within 1.2 eV of the vacuum is left out.", "r²SCAN+rVV10": {"free_adsorbate": {"highest_filled": -7.5}}}, "runs_below": "They are those on the slab with its adsorbate, and any that ran out of memory. The references' had like inputs, and are left out with their warnings. The first steps were stopped after six on purpose, which the DFT code can call a failure.", "run_times": ["relaxations with a learned potential, and not DFT (88 atoms): 32 s on one shared H100.", "search for poses with the learned potential PET-MAD-S 1.6.0 and D3 (88 atoms): 904 s on 16 vCPUs (AMD EPYC).", "r²SCAN+rVV10 first steps from several poses in the DFT code, 4 runs (88 atoms): 156 to 640 s each on 8 vCPUs (AMD EPYC).", "r²SCAN+rVV10 relaxation, 5 runs (88 atoms): 83 to 425 s each on 8 vCPUs (AMD EPYC).", "r²SCAN+rVV10 single point, 3 runs (88 atoms): 270 to 601 s each on 8 vCPUs (AMD EPYC).", "rev-vdW-DF2 relaxation, 2 runs (88 atoms): 193 to 263 s each on 8 vCPUs (AMD EPYC).", "rev-vdW-DF2 single point, 2 runs (88 atoms): 111 to 131 s each on 8 vCPUs (AMD EPYC).", "vdW-DF2 relaxation, 2 runs (88 atoms): 260 to 359 s each on 8 vCPUs (AMD EPYC).", "vdW-DF2 single point, 2 runs (88 atoms): 120 to 230 s each on 8 vCPUs (AMD EPYC, Intel Xeon).", "RPBE relaxation, 2 runs (88 atoms): 128 to 213 s each on 8 vCPUs (AMD EPYC).", "RPBE single point, 2 runs (88 atoms): 90 to 107 s each on 8 vCPUs (AMD EPYC)."]}